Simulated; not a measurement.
{"formula": "RbMnAuS2", "space_group": "Cmme", "property": "magnetic ground state among collinear orders", "method": {"name": "r²SCAN+rVV10", "program": "dft", "known_error": "On insulators without a U in our tests, it told rightly whether a magnet has a net moment or is an antiferromagnet in 124 of 135, missed measured ordered moments by 0.4 μB on average, and gave an order to 9 of 22 that really have none. Its competing phases and elements may have used any of our builds. Put on one zero, their energies agreed within 0.13 meV per atom in nine of ten, but about one magnetic run in fifty ended in another state."}, "notes": ["The moments are spins alone, and a site's is that within a sphere whose radius is about 0.4 of its atom's shortest bond.", "The values with spin–orbit coupling rest on a further run, with no atom moved and the spins started along c. All the others leave it out.", "Without a U, the gap in r²SCAN+rVV10 of a compound with moments on an open d shell can be several times too narrow.", "With spin–orbit coupling a gap in r²SCAN+rVV10 is usually too narrow, so it needn't be nearer the real one than the gap without."], "caution": "Some of these results are doubtful; see the notes after them.", "structure": {"cell": {"a": 5.992, "b": 13.519, "c": 5.902}, "sites": [["Rb", "4g", 0, 0.25, 0.2747], ["Mn", "4a", 0.25, 0, 0], ["Au", "4d", 0, 0, 0.5], ["S", "8m", 0, 0.1109, 0.8016]], "relaxed_in": "r²SCAN+rVV10", "starting_structure": "a calculated one from the Alexandria database"}, "values": {"magnetic_order": "antiferromagnetic", "kind_of_order_is_decided_in_this_method": true, "net_moment_μB_per_formula_unit": 0.0, "site_moments_μB": {"Mn": [4.04, -4.04]}, "with_spin_orbit": {"sizes_of_spin_moments_μB": {"Mn": 4.04}}, "without_it_on_the_same_k_points": {"sizes_of_spin_moments_μB": {"Mn": 4.04}}, "list_of_orders": [{"order": "spins opposed in all of the Mn–Mn pairs at 3.11 Å, none at 5.76 Å and all at 6.84 Å", "energy_meV_per_magnetic_atom": -197}, {"order": "spins opposed in all of the Mn–Mn pairs at 3.11 Å, none at 5.76 Å and none at 6.84 Å", "energy_meV_per_magnetic_atom": -195}, {"order": "the ground state's order (spins opposed in all of the Mn–Mn pairs at 3.11 Å, all at 5.76 Å and all at 6.84 Å)", "energy_meV_per_magnetic_atom": -191}, {"order": "spins opposed in all of the Mn–Mn pairs at 3.11 Å, all at 5.76 Å and none at 6.84 Å", "energy_meV_per_magnetic_atom": -190}, {"order": "parallel spins", "energy_meV_per_magnetic_atom": 0}]}, "ground_state": {"method": "r²SCAN+rVV10", "program": "dft", "energy_above_hull_meV_per_atom": 0}, "notes_on_the_results": {"notes": ["By their coarse meshes of k-points, the list's energies can be several meV off.", "The crystal's relaxation began in space group P2/c with 10 atoms in the primitive cell, and ended within 0.03 Å of the higher symmetry of space group Cmme.", "Spins are opposed in all of the Mn–Mn pairs at 3.00 Å.", "This is the lowest state found from 15 collinear starts. The list's distances and energies, per Mn, are from rougher runs with fewer k-points, on the structure relaxed from parallel spins. With the two compared states relaxed and with the full k-points, this state lies 225 meV per Mn below parallel spins. The order that is lowest in the list ends 0.9 meV per Mn above this one. The list leaves out further states, from −107 up."]}}